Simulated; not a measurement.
{"formula": "Ga5P3Se3", "space_group": "Pmm2", "property": "Seebeck coefficient against doping and temperature", "of": {"carriers": "electrons"}, "method": {"name": "Boltzmann equation at a constant relaxation time, on HSE06's bands with spin–orbit coupling, as our own script fitted them to its levels and r²SCAN's", "program": "The DFT code and BoltzTraP2 26.3.1", "known_error": "In our only tests with gaps over 1 eV in r²SCAN, on three oxides and TiCoSb, whose gaps reach 2.2 eV, it fell short of all 14 measured coefficients, typically by a third. Our checks add no k-points between the lines that a note describes, so a value can occasionally be off by several times what they show, above all where many bands cross near an edge, as in a supercell."}, "notes": ["Each mass is that of one parabolic band with as many electrons and the same conductivity or Seebeck coefficient.", "The values without an axis are for grains of all orientations side by side.", "While one sign of carrier conducts, the coefficient depends on how the relaxation time changes with energy, and not on its length. The second set of values has scattering in proportion to the density of states, which in doped crystals missed measurements by more, nearly always falling short, and sometimes had the wrong sign.", "Doping only moves the Fermi level in the static crystal's bands, which is crude at 10²¹ per cm³. Phonon drag and polarons are left out, and whether the crystal can be so doped or so heated isn't calculated."], "caution": "Some of these results are doubtful; see the notes after them.", "structure": {"cell": {"a": 3.86, "b": 11.578, "c": 5.509}, "sites": [["Ga", "1a", 0, 0, 0], ["Ga", "2g", 0, 0.3365, 0.0084], ["Ga", "2h", 0.5, 0.1632, 0.4969], ["P", "1c", 0.5, 0, 0.7516], ["P", "2g", 0, 0.1667, 0.2493], ["Se", "1b", 0, 0.5, 0.2591], ["Se", "2h", 0.5, 0.3412, 0.7306]], "relaxed_in": "r²SCAN", "starting_structure": "a calculated one, made by putting other elements into a structure from the Materials Project or the Crystallography Open Database and relaxing it with the learned potential PET-OMat"}, "values": {"net_doping_per_cm3": [1e+18, 1e+19, 1e+20, 1e+21], "seebeck_coefficient_microvolt_per_K": {"300 K": [-315, -145, -74, -44], "600 K": [-451, -268, -154, -83], "900 K": [-568, -377, -225, -116]}, "seebeck_coefficient_with_scattering_by_density_of_states_microvolt_per_K": {"300 K": [-257, -87, 10, -20], "600 K": [-349, -161, -23, -23], "900 K": [-422, -229, -68, -24]}, "seebeck_coefficient_by_axis_microvolt_per_K": {"a": {"300 K": [-317, -147, -74, -44], "600 K": [-454, -270, -154, -82], "900 K": [-570, -379, -225, -115]}, "b": {"300 K": [-317, -150, -79, -43], "600 K": [-462, -279, -158, -83], "900 K": [-577, -386, -228, -117]}, "c": {"300 K": [-310, -139, -69, -45], "600 K": [-439, -256, -149, -85], "900 K": [-558, -368, -220, -117]}}, "conductivity_over_relaxation_time_1e18_per_ohm_m_s": {"300 K": [0.12, 1.2, 10, 67], "600 K": [0.11, 1.1, 9.1, 65], "900 K": [0.093, 0.91, 8.2, 62]}, "conductivity_over_relaxation_time_by_axis_1e18_per_ohm_m_s": {"a": {"300 K": [0.18, 1.7, 15, 100], "600 K": [0.16, 1.6, 14, 98], "900 K": [0.14, 1.4, 12, 93]}, "b": {"300 K": [0.073, 0.71, 7.0, 46], "600 K": [0.07, 0.69, 6.3, 45], "900 K": [0.062, 0.61, 5.7, 43]}, "c": {"300 K": [0.12, 1.1, 7.9, 53], "600 K": [0.098, 0.94, 7.3, 52], "900 K": [0.078, 0.76, 6.6, 50]}}, "undoped_seebeck_coefficient_microvolt_per_K": {"900 K": -515}, "undoped_seebeck_coefficient_with_scattering_by_density_of_states_microvolt_per_K": {"900 K": -804}, "undoped_seebeck_coefficient_by_axis_microvolt_per_K": {"a": {"900 K": -250}, "b": {"900 K": -1078}, "c": {"900 K": -773}}, "undoped_conductivity_over_relaxation_time_1e18_per_ohm_m_s": {"900 K": 0.00036}, "undoped_conductivity_over_relaxation_time_by_axis_1e18_per_ohm_m_s": {"a": {"900 K": 0.00064}, "b": {"900 K": 0.00018}, "c": {"900 K": 0.00026}}, "undoped_carriers_of_each_sign_per_cm3": {"900 K": 2900000000000000.0}, "fermi_level_above_the_conduction_band_bottom_eV": {"300 K": [-0.02, 0.06, 0.23, 0.45], "600 K": [-0.12, 0.01, 0.19, 0.44], "900 K": [-0.26, -0.07, 0.13, 0.42]}, "conductivity_mass_in_electron_masses": {"300 K": [0.23, 0.24, 0.28, 0.42], "600 K": [0.26, 0.26, 0.31, 0.43], "900 K": [0.3, 0.31, 0.34, 0.45]}, "seebeck_mass_in_electron_masses": {"300 K": [0.25, 0.27, 0.55, 1.5], "600 K": [0.36, 0.39, 0.68, 1.4], "900 K": [0.6, 0.63, 0.85, 1.4]}, "highest_power_factor_over_relaxation_time_1e10_W_per_m_K2_s": {"300 K": 14, "600 K": 45, "900 K": 83}, "doping_at_that_power_factor_per_cm3": {"300 K": 7e+20, "600 K": 9e+20, "900 K": 1e+21}, "seebeck_coefficient_at_that_power_factor_microvolt_per_K": {"300 K": -54, "600 K": -89, "900 K": -116}, "with_a_coefficient_of_at_least_100_microvolt_per_K": {"highest_power_factor_over_relaxation_time_1e10_W_per_m_K2_s": {"300 K": 3.0, "600 K": 44}, "doping_at_that_power_factor_per_cm3": {"300 K": 3e+19, "600 K": 6e+20}, "seebeck_coefficient_at_that_power_factor_microvolt_per_K": {"300 K": -101, "600 K": -100}}, "gap_of_these_bands_eV": 1.58}, "ground_state": {"method": "r²SCAN", "program": "dft", "energy_above_hull_meV_per_atom": 6, "magnetic_order": "none"}, "notes_on_the_results": {"notes": ["The bands are r²SCAN's, corrected by a fit to HSE06's own levels at 50 k-points. Near the edges the fit misses a point that is left out of it by about 13 meV, on average.", "The bands have a gap of 1.58 eV, against a gap of 1.07 eV in r²SCAN with spin–orbit coupling.", "Within 0.3 eV of their bottom, the conduction bands have minima at the zone-boundary point k = (0, 0.5, 0.5) (one valley), at Γ (one valley, 0.11 eV higher), at the zone-boundary point k = (0.5, 0, 0.5) (one valley, 0.24 eV higher) and at a point near k = (0.45, 0.5, 0) (2 valleys, 0.24 eV higher). Here k is in the reciprocal axes of the conventional cell. Valleys with a barrier of under 15 meV between them count as one. Where two bands cross, the interpolation can make the crossing look like a valley.", "The sums count the calculated bands' states within 1.2 eV of the band edges, with BoltzTraP2's limit on the Fermi function's argument (fd._FD_XMAX) set to 60. For the second set, our script finds the mean squared velocity at each energy in bins of 0.005 meV, on up to eight randomly shifted k-meshes.", "BoltzTraP2 interpolated the bands from 430 k-points that symmetry leaves distinct, and misses further points near the edges by about 1 meV. The crystal's lattice planes lie up to 11.6 Å apart, so each k-point near a band edge was put on a line of 12 across the zone, at right angles to those planes. As a check, the sums were repeated with lines of half as many, and with a Fourier series that is smoother from one line to the next, each time with other random shifts. That changes the given tables of Seebeck coefficients and conductivities by 3% or less, with a coefficient's size taken as at least 86 μV/K and at most 500.", "The undoped values hang on the gap, and the coefficient above all on the assumption that electrons and holes have the same relaxation time. At 900 K they hold only for a perfect crystal, since a real one's defects can outnumber so few carriers. At 300 and 600 K so few carriers cross the gap that they aren't given.", "The highest power factor is sought among the dopings of 10¹⁷ to 10²¹ per cm³ that give the coefficient the carriers' own sign, and leave the Fermi level within 0.5 eV of the gap. At 900 K it is still rising at one of those limits. At 300 and 600 K its coefficient is under 100 μV/K in size, so the carriers' own conduction of heat would leave a poor thermoelectric.", "The remaining notes are on the crystal's structure and ground state.", "At its size, the gap in r²SCAN is typically 20 to 40% too narrow, by our tests, and can be under half the real one."]}, "run_times": {"this_property": ["r²SCAN+SOC single point with band energies, 5 runs (11 atoms, 32 k-points): from 16 s (bands at 8 k-points) to 43 s (bands at 106 k-points) on 16 vCPUs (AMD EPYC), summing to 2.4 min.", "Gaussian-process model of a hybrid's correction to the bands, 4 runs: 1 to 2 s each on 4 vCPUs (AMD EPYC), summing to 7 s.", "HSE06+SOC single point with band energies, 3 runs (11 atoms, 18 k-points, light settings): from 2.2 min (bands at 12 k-points) to 3.4 min (bands at 18 k-points) on 16 vCPUs (AMD EPYC), summing to 8.1 min.", "r²SCAN+SOC single point with band energies, 2 runs (11 atoms, 32 k-points): 1.9 min (bands at 110 k-points) and 2.0 min (bands at 109 k-points) on 16 vCPUs (Intel Xeon).", "BoltzTraP2, band interpolation and Boltzmann transport, 3 runs (11 atoms, 18 bands): from 21 s (296 irreducible k-points) to 23 s (430 irreducible k-points) on 4 vCPUs (Intel Xeon), summing to 65 s.", "BoltzTraP2, band interpolation and search for valleys (11 atoms, 18 bands, 217 irreducible k-points): 4 s on 4 vCPUs (Intel Xeon).", "Together these used 3.9 vCPU-hours."]}}